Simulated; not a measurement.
{"title": "SF₆ breaking its S–F bond, on bare TiC(100)", "sort": "an etchant's dissociation", "process": "chemical etching, by neutral molecules or atoms in a vacuum, with no ions, light or solvent", "equation": "the surface + SF₆(g) → 2 F (each on 1 Ti) + SF₄ (on 1 Ti), where S105–F108 is stretched by over a fifth, where the SF₄ is held only through its F, with no bond from its S to the surface", "notation": "A star marks an atom that is bound to the rest of the solid, a dot a dangling bond, and (g) one molecule or atom in the gas.", "surface": "bare TiC(100).", "molecules": ["SF₆, sulfur hexafluoride"], "series": [{"series": "A molecule breaks one of its bonds on a bare surface (the surface: bare TiC(100))", "what_changes": "the etchant", "here": "SF₆"}, {"series": "A molecule breaks one of its bonds on a bare surface (the etchant: SF₆)", "what_changes": "the surface and its site", "here": "bare TiC(100)"}], "method": {"slab": "The slab was cut from the bulk crystal, with 4 atomic layers. The lowest 2 are held at the bulk's places. For this record DFT relaxed all but the 52 held atoms of the slab's 104 (Ti₅₂C₅₂), in a periodic cell of 11.02 by 11.02 Å at 90° (1.21 nm²) that is 25 Å high.", "dft": "Plane-wave PAW DFT, with a cutoff of 570 eV (around which the plane waves fade out), a 3×3 mesh of k-points centred on Γ, Gaussian smearing of 0.2 eV and a dipole correction. Each gas is one molecule in a box, at the same cutoff. Structures were converged on r²SCAN+rVV10's own forces, to 0.03 eV/Å unless a doubt says otherwise, by our optimiser, in which a learned potential only chooses the next point. Each energy is then a single point with a search for lower electronic states, magnetic ones included. The values in rev-vdW-DF2 and RPBE are such single points on r²SCAN+rVV10's structures, and not those methods' own minima or saddles. RPBE has no dispersion term, so can put a state that dispersion binds, as it does a large adsorbed molecule, far too high.", "search": "Paths were searched with the potential PET-MAD (PET-MAD-S 1.6, learned from r²SCAN without spin), with D3(BJ) added. From 3 choices of reacting atoms it relaxed 103 poses with the bonds half made, tried to climb from 11 of them to saddles, and drove the bonds from 10 other starts, and found 8 paths, repeats included. The choices were of these sorts: with only F drawn to Ti; with F drawn to Ti and S to C; with F drawn to Ti and S to Ti. 3 of the lowest paths were then tried in DFT. The record gives one that runs downhill from the gas if there is one, and otherwise the lowest, preferring those without side reactions. Each saddle has a negative curvature in DFT, and was followed down on both sides. A lower path, or another reaction altogether, may exist. Any barrier between the gas and the path's start wasn't searched for in DFT. Beside those counts, a second search from 21 new starts, with another learned potential, offered DFT no further path. The lowest product was sought from poses of the whole gas, and then by 594 relaxations in another learned potential, with the fragments set down at random sites or as in like cases' products. DFT relaxed 3 of the forms that those searches gave. The times that are listed leave out those searches' runs on the potentials.", "zero_point_terms": "They are harmonic, from the vibrations of 13 atoms at and around the reacting bonds, with all the others held.", "warnings": "The optimiser's points go through the program's interface for dynamics, which can warn of a trajectory's energy whenever the search jumps to an unrelated structure. A real change of electronic state at a given structure shows against its single point, and is then listed as a doubt."}, "known_errors": ["This sort of step hasn't been checked against measurements. Where 17 saddles from the same search were set against experiments, mostly for small molecules on silicon and metals, r²SCAN+rVV10's energy from the gas was off by 0.38 eV on average (70% of their mean size), and too low in 16. In a related check of 14 measured bonds of H, O, Cl and I atoms to metals, r²SCAN+rVV10 overbound by a mean 12% (28% in the four with a halogen), where RPBE erred by 5%.", "In a random 44 steps with a whole barrier, a harder search from another seed moved that by a mean 0.04 eV (3%), and lowered no highest saddle by over 0.05 eV, but in two it found only a barrier 0.3 or 0.5 eV (5 or 48%) higher. Of eight with a partial or stray path, it lowered one by 1.05 eV (75% of those barriers' mean). Of 11 with no barrier, it gave a saddle in one. ", "Energies are electronic ones, extrapolated to no smearing, with no zero-point, thermal or entropy terms and no spin–orbit coupling. They hold for this slab and coverage, and the slab's size wasn't varied for this case."], "doubts": ["Some of these results are doubtful; see the notes after them."], "reacting_bonds": {"mechanism_searched": "One S–F bond parts. The halves were drawn towards open atoms of the surface, but are free to end anywhere, or to part further.", "site_and_mechanism": "with only F drawn to Ti", "bonds_to_break": ["F106–S105"], "pairs_that_the_search_drew_together": ["Ti79–F106"]}, "outcome": "One saddle was found on the path. The lowest product found with no other bond of the gas parted is F (on 1 Ti) + SF₅ (on 1 C and 4 Ti).", "values": [{"quantity": "barrier", "definition": "The energy of the saddle less that of the path's start.", "eV": {"r²SCAN+rVV10": 0.34, "rev-vdW-DF2": 0.06, "RPBE": 0.24}, "agreement": "The slab's 2 methods with dispersion span 0.28 eV, or 82% of r²SCAN+rVV10's value.", "zero_point_term_to_add_eV": {"r²SCAN+rVV10": -0.12}}, {"quantity": "saddle's energy from the gas", "definition": "The energy of the saddle less that of the reactants apart. It's negative where the saddle lies below the gas's level.", "eV": {"r²SCAN+rVV10": 0.04, "rev-vdW-DF2": -0.16, "RPBE": 0.45}, "agreement": "The slab's 2 methods with dispersion disagree on the sign, and span 0.20 eV. RPBE, without dispersion, has the same sign as r²SCAN+rVV10.", "zero_point_term_to_add_eV": {"r²SCAN+rVV10": -0.12}}, {"quantity": "reverse barrier", "definition": "The energy of the saddle less that of the path's end.", "eV": {"r²SCAN+rVV10": 2.83, "rev-vdW-DF2": 2.87, "RPBE": 2.7}, "agreement": "The slab's 2 methods with dispersion span 0.04 eV, or 1% of r²SCAN+rVV10's value.", "zero_point_term_to_add_eV": {"r²SCAN+rVV10": 0.02}}, {"quantity": "largest rise", "definition": "Each method's own largest rise from one state to a later one, between the reactants and the products, among the states that it calculated. In r²SCAN+rVV10 it's from the path's start to the saddle.", "eV": {"r²SCAN+rVV10": 0.34, "rev-vdW-DF2": 0.06, "RPBE": 0.45}, "agreement": "The slab's 2 methods with dispersion span 0.28 eV, or 82% of r²SCAN+rVV10's value.", "zero_point_term_to_add_eV": {"r²SCAN+rVV10": -0.12}}, {"quantity": "adsorption energy", "definition": "The energy of the path's start less that of the reactants apart. It's negative where the gas binds, before it reacts. Only places near the reacting sites were searched.", "eV": {"r²SCAN+rVV10": -0.3, "rev-vdW-DF2": -0.21, "RPBE": 0.2}, "agreement": "The slab's 2 methods with dispersion agree on the sign, and span 0.09 eV, or 30% of r²SCAN+rVV10's value. RPBE, without dispersion, has the opposite sign to r²SCAN+rVV10.", "zero_point_term_to_add_eV": {"r²SCAN+rVV10": 0.0}}, {"quantity": "reaction energy", "definition": "The energy of the path's end less that of the reactants apart. It's negative where the step releases energy. The product is the minimum in which this path ends, and may not be the lowest.", "eV": {"r²SCAN+rVV10": -2.8, "rev-vdW-DF2": -3.03, "RPBE": -2.25}, "agreement": "The slab's 2 methods with dispersion agree on the sign, and span 0.23 eV, or 8% of r²SCAN+rVV10's value. RPBE, without dispersion, has the same sign as r²SCAN+rVV10.", "zero_point_term_to_add_eV": {"r²SCAN+rVV10": -0.14}}, {"quantity": "reaction energy to the lowest product found, with no further reaction", "definition": "The energy of the same bond's splitting, to the lowest product of a separate search over sites and conformers, which a learned potential proposed and DFT relaxed. No path to that product was calculated. This case's series take this value. In it S105 is bonded to F111, F108, F110, F109, F107 and C100; F106 is bonded to Ti89. The path's own product is lower, but has reacted further.", "eV": {"r²SCAN+rVV10": -2.23, "rev-vdW-DF2": -2.2, "RPBE": -0.99}, "agreement": "The slab's 2 methods with dispersion agree on the sign, and span 0.03 eV, or 1% of r²SCAN+rVV10's value. RPBE, without dispersion, has the same sign as r²SCAN+rVV10."}], "rate_constants": {"about": "log₁₀ of rates in s⁻¹ over one saddle at one site, by harmonic transition-state theory. Each takes its method's energies, and r²SCAN+rVV10's quantum vibrations of the atoms that the zero-point terms cover, with those under 50 cm⁻¹ raised to that. The spread is that of the methods with dispersion. It isn't the whole error, since tunnelling, other paths, anharmonic motion and the other atoms' entropy are left out. None is given where a barrier is too low for the theory, or from a molecule that the method binds by under 3kT. They haven't been checked against measurements, and aren't rates of growth or etching.", "tables": [{"of": "From the gas over the saddle. It's for a free site and an ideal gas at 1 Torr, and holds while adsorbed molecules mostly desorb again. None is given where they would mostly fill the site.", "rates": [{"celsius": 25, "log10_per_second": {"r²SCAN+rVV10": 3.2, "rev-vdW-DF2": null, "RPBE": -3.8}}, {"celsius": 250, "log10_per_second": {"r²SCAN+rVV10": 3.4, "rev-vdW-DF2": null, "RPBE": -0.6}}, {"celsius": 600, "log10_per_second": {"r²SCAN+rVV10": 3.8, "rev-vdW-DF2": null, "RPBE": 1.4}}]}, {"of": "From the path's start over the saddle. The molecule can desorb instead, so this doesn't rank gases by how readily they react.", "rates": [{"celsius": 25, "log10_per_second": {"r²SCAN+rVV10": 9.1, "rev-vdW-DF2": null, "RPBE": null}}, {"celsius": 250, "log10_per_second": {"r²SCAN+rVV10": 11.1, "rev-vdW-DF2": null, "RPBE": null}}, {"celsius": 600, "log10_per_second": {"r²SCAN+rVV10": 12.2, "rev-vdW-DF2": null, "RPBE": null}}]}, {"of": "Backwards from the path's end over the saddle.", "rates": [{"celsius": 25, "log10_per_second": {"r²SCAN+rVV10": -35.8, "rev-vdW-DF2": -36.5, "RPBE": -33.6}, "spread_in_decades": 0.7}, {"celsius": 250, "log10_per_second": {"r²SCAN+rVV10": -15.1, "rev-vdW-DF2": -15.5, "RPBE": -13.9}, "spread_in_decades": 0.4}, {"celsius": 600, "log10_per_second": {"r²SCAN+rVV10": -4.2, "rev-vdW-DF2": -4.4, "RPBE": -3.4}, "spread_in_decades": 0.2}]}]}, "states": {"about": "All of these are r²SCAN+rVV10's, unless a key names another method. An atom's number is its place in the cell, and a bonded neighbour is any atom within about 1.3 times the sum of the covalent radii, which at a saddle can be a mere contact. Energies count from the surface before the step, with any arriving gas far away. An imaginary wavenumber is from DFT's curvature along a direction that the optimiser's model gave, so its size is a lower limit. Atoms' moments are Hirshfeld's. Where a molecule has no bound empty level, its LUMO is a state of its box. A d band's centre is taken from 10 eV below the Fermi level to 5 eV above. The dipole is the whole cell's, and is positive where its positive end is on top.", "in_order": [{"state": "the surface before the step", "is": "a minimum", "bonded_neighbours_Å": {"Ti79": "C66 2.08, C92 2.16, C102 2.16, C104 2.16, C101 2.16"}, "bader_charges_e": {"Ti79": 1.78}, "work_function_eV": 4.5, "d_band_centres_from_the_fermi_level_eV": {"Ti79": 1.31}, "dipole_e_Å": -0.26}, {"state": "the arriving gas", "is": "a molecule of SF₆", "lengths_Å": {"F106–S105": 1.57}, "bonded_neighbours_Å": {"S105": "F107 1.57, F111 1.57, F109 1.57, F110 1.57, F106 1.57, F108 1.57", "F106": "S105 1.57"}, "bader_charges_e": {"S105": 4.15, "F106": -0.69}, "homo_lumo_gap_eV": {"r²SCAN+rVV10": 8.23}}, {"state": "the path's start", "is": "a minimum", "energy_eV": -0.3, "lengths_Å": {"F106–S105": 1.58, "Ti79–F106": 2.82}, "bonded_neighbours_Å": {"Ti79": "C66 2.08, C102 2.16, C101 2.16, C92 2.16, C104 2.17", "S105": "F111 1.57, F109 1.57, F107 1.57, F110 1.57, F108 1.58, F106 1.58", "F106": "S105 1.58"}, "bader_charges_e": {"Ti79": 1.79, "S105": 4.14, "F106": -0.72, "sum over the atoms from the gas": -0.06}, "work_function_eV": 4.33, "dipole_e_Å": -0.14}, {"state": "the saddle", "is": "a saddle", "energy_eV": 0.04, "lengths_Å": {"F106–S105": 1.74, "Ti79–F106": 2.31}, "imaginary_wavenumber_per_cm": 453, "bonded_neighbours_Å": {"Ti79": "C66 2.13, C102 2.16, C101 2.17, C92 2.17, C104 2.17, F106 2.31", "S105": "F109 1.58, F111 1.58, F110 1.61, F107 1.61, F106 1.74, F108 1.74", "F106": "S105 1.74, Ti79 2.31"}, "bader_charges_e": {"Ti79": 1.83, "S105": 3.46, "F106": -0.62, "sum over the atoms from the gas": -0.43}, "moments_muB": {"cell": -0.39, "Ti79": -0.01, "S105": -0.12, "F106": -0.06}, "work_function_eV": 4.79, "dipole_e_Å": -0.44, "other_bonds_since_the_reactants": "Ti83–F108 formed"}, {"state": "the path's end", "is": "a minimum", "energy_eV": -2.8, "lengths_Å": {"F106–S105": 2.57, "Ti79–F106": 1.86}, "bonded_neighbours_Å": {"Ti79": "F106 1.86, C92 2.17, C102 2.19, C101 2.20, C104 2.21, C66 2.37", "S105": "F111 1.55, F110 1.55, F109 1.60, F108 1.99", "F106": "Ti79 1.86"}, "bader_charges_e": {"Ti79": 1.95, "S105": 2.71, "F106": -0.71, "sum over the atoms from the gas": -1.43}, "work_function_eV": 5.17, "dipole_e_Å": -0.66, "other_bonds_since_the_reactants": "Ti83–F108 and Ti84–F107 formed, and S105–F107 parted"}]}, "structures": {"about": "Positions in Å of the reacting groups and the atoms that hold them, with the vacuum along +z. The minima and saddles are r²SCAN+rVV10's. The slab is periodic in its plane, so two bonded atoms may be printed a cell apart.", "the path's start": "C66 9.32 8.47 10.32; Ti79 9.32 8.47 12.40; Ti83 11.86 6.78 12.40; Ti84 13.56 9.32 12.40; C92 11.44 8.90 12.49; C101 7.20 8.05 12.50; C102 8.90 10.59 12.50; C104 9.74 6.35 12.49; S105 10.60 7.69 16.32; F106 9.63 8.26 15.20; F107 11.47 8.99 16.22; F108 11.50 7.01 15.22; F109 9.70 8.37 17.42; F110 9.72 6.39 16.39; F111 11.55 7.13 17.44", "the saddle": "C66 9.32 8.47 10.32; Ti79 9.32 8.47 12.46; Ti83 11.86 6.78 12.46; Ti84 13.56 9.32 12.40; C92 11.45 8.91 12.47; C101 7.20 8.05 12.50; C102 8.90 10.60 12.50; C104 9.73 6.34 12.47; S105 10.62 7.66 15.95; F106 9.55 8.32 14.75; F107 11.51 9.00 15.85; F108 11.64 6.93 14.75; F109 9.70 8.32 17.05; F110 9.72 6.32 15.96; F111 11.58 7.06 17.05", "the path's end": "C66 9.32 8.47 10.30; Ti79 9.32 8.48 12.67; Ti83 11.87 6.76 12.56; Ti84 13.55 9.33 12.65; C92 11.44 8.92 12.48; C101 7.18 8.04 12.49; C102 8.89 10.63 12.48; C104 9.73 6.32 12.48; S105 11.64 8.31 15.70; F106 9.37 8.52 14.52; F107 13.51 9.35 14.53; F108 11.87 6.68 14.57; F109 11.48 9.56 16.68; F110 10.64 7.44 16.52; F111 12.89 7.79 16.45"}, "notes_on_the_results": {"doubts": ["By the path's end, S105–F107 parted too. The search didn't ask for that, and the energies include it.", "Another proposed path, which might be lower, came to nothing in DFT. It reacted in another way first."]}, "run_times": ["search for the step's paths with the learned potential PET-MAD and D3(BJ) (111 atoms): 2,302 s on 16 vCPUs (Intel Xeon).", "starts for a second search with the learned potential PET-MAD and D3(BJ) (111 atoms): 675 s on 8 vCPUs (AMD EPYC).", "searches for saddles and their ends with a learned potential, and not DFT (111 atoms): 90 s on one shared H100.", "r²SCAN+rVV10 relaxation, with the learned potential PET-MAD choosing the steps, 5 runs (104 to 111 atoms): 242 to 391 s each on 16 vCPUs (AMD EPYC, AMD EPYC 9755, Intel Xeon 6975P-C).", "r²SCAN+rVV10 single point, with a search for lower electronic states, 8 runs (104 to 111 atoms): 694 to 1,725 s each on 16 vCPUs (AMD EPYC, AMD EPYC 9755, Intel Xeon).", "r²SCAN+rVV10 relaxation of a molecule in the DFT code, with the learned potential PET-MAD choosing the steps (7 atoms): 19 s on 8 vCPUs (AMD EPYC).", "r²SCAN+rVV10 single point of a molecule in the DFT code, with a search for lower electronic states (7 atoms): 17 s on 8 vCPUs (AMD EPYC).", "r²SCAN+rVV10 search for saddles and their ends in the DFT code, with the learned potential PET-MAD choosing the steps (111 atoms): 3,896 s on 16 vCPUs (Intel Xeon).", "r²SCAN+rVV10 search for saddles and their ends in the DFT code, with the learned potential PET-MAD choosing the steps (111 atoms): 31,195 s on 32 vCPUs (Intel Xeon).", "r²SCAN+rVV10 single point, with a search for lower electronic states, 3 runs (111 atoms): 620 to 1,073 s each on 32 vCPUs (Intel Xeon).", "rev-vdW-DF2 single point, with a search for lower electronic states, 2 runs (104 to 111 atoms): 378 to 532 s each on 16 vCPUs (AMD EPYC, Intel Xeon 6975P-C).", "RPBE single point, with a search for lower electronic states, 2 runs (104 to 111 atoms): 446 to 526 s each on 16 vCPUs (Intel Xeon, Intel Xeon 6975P-C).", "rev-vdW-DF2 single point of a molecule in the DFT code, with a search for lower electronic states (7 atoms): 13 s on 8 vCPUs (AMD EPYC).", "RPBE single point of a molecule in the DFT code, with a search for lower electronic states (7 atoms): 8 s on 8 vCPUs (AMD EPYC).", "rev-vdW-DF2 single points on 3 structures in the DFT code, with a search for lower electronic states (111 atoms): 1,344 s on 32 vCPUs (AMD EPYC).", "RPBE single points on 3 structures in the DFT code, with a search for lower electronic states (111 atoms): 1,639 s on 32 vCPUs (Intel Xeon).", "r²SCAN+rVV10 force constants by finite differences in the DFT code, 3 runs (104 to 111 atoms): 2,396 to 6,226 s each on 16 vCPUs (AMD EPYC, Intel Xeon).", "r²SCAN+rVV10 force constants by finite differences in the DFT code (7 atoms): 94 s on 8 vCPUs (AMD EPYC).", "r²SCAN+rVV10 force constants by finite differences in the DFT code (111 atoms): 12,050 s on 32 vCPUs (Intel Xeon)."]}